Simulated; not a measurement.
{"formula": "Ba4ErRu3O12", "space_group": "Cm", "property": "surface energy and band edges", "of": {"face": "(3 1 -1)", "termination": "half a plane of O, with Ba4ErRu3O4 at 1.39 Å beneath it as cut"}, "method": {"name": "r²SCAN on a slab", "program": "our DFT code"}, "notes": ["The cut leaves half of one plane on each side, and a face that ends in a whole plane can have very different values.", "The cut breaks 28.5 Ba–O (2.76 to 3.14 Å) and 4.1 Er–O (2.18 to 2.19 Å) bonds per nm², for the two new faces together.", "The slab is bare and stoichiometric. A learned potential (PET-OMat) chose its cut and starting positions, from which r²SCAN relaxed it, with its middle held.", "The remaining notes are on the crystal's structure and ground state.", "The crystal's structure is within 0.1 Å of space group C2/m.", "Er is calculated as trivalent, with its 4f electrons held in the core, so their moment and levels are left out. Its PAW file is pslibrary's, regenerated with an added f projector that was set by agreement with VASP.", "r²SCAN can choose the wrong magnetic order, or give one to a crystal that really has none."], "caution": "Some of these results are doubtful; see the notes after them.", "values": {"surface_energy_J_per_m2": null, "ionisation_energy_eV": null, "electron_affinity_eV": null}, "structure": {"cell": {"a": 10.201, "b": 5.865, "c": 10.196, "beta": 108.93}, "sites": [["Ba", "2a", 0, 0, 0], ["Ba", "2a", 0.1566, 0, 0.4639], ["Ba", "2a", 0.414, 0, 0.2439], ["Ba", "2a", 0.5737, 0, 0.7112], ["Er", "2a", 0.2865, 0, 0.8553], ["Ru", "2a", 0.6971, 0, 0.0945], ["Ru", "2a", 0.7857, 0, 0.3538], ["Ru", "2a", 0.876, 0, 0.6158], ["O", "2a", 0.0717, 0, 0.7168], ["O", "2a", 0.5009, 0, 0.9944], ["O", "2a", 0.6767, 0, 0.4904], ["O", "2a", 0.8966, 0, 0.2194], ["O", "4b", 0.1664, 0.2639, 0.2295], ["O", "4b", 0.2341, 0.2632, 0.9808], ["O", "4b", 0.339, 0.263, 0.7287], ["O", "4b", 0.4078, 0.2695, 0.4801]], "relaxed_in": "r²SCAN", "starting_structure": "a calculated one from the Materials Project", "slab": {"atoms": 240, "thickness_A": 17.6, "surface_cell": {"a": 11.76, "b": 16.68, "gamma": 89.6}}}, "ground_state": {"method": "r²SCAN", "program": "our DFT code", "energy_above_hull_meV_per_atom": 5, "magnetic_order_without_4f_moments": "antiferromagnetic", "kind_of_order_is_decided_in_this_method": false}, "notes_on_the_results": {"notes": ["The slab, or the cell that it's set against, may not have kept the crystal's state of spins and orbitals. So its figures are unreliable, and none is given as a value.", "The remaining notes are on the crystal's structure and ground state.", "The crystal's relaxation began in space group R-3m with 20 atoms in the primitive cell, and didn't keep that symmetry.", "The magnetic order is undecided, since the states that were compared may fill their orbitals differently.", "Without a U, the gap in r²SCAN of a compound with moments on an open d shell can be several times too narrow.", "The ground state leaves out spin–orbit coupling, which is strong on Ru, and can change or remove the moments, and with them the order and any gap."], "on_the_method": {"known_error": "None applies, since it gives no value."}}, "run_times": {"this_property": ["The learned potential PET-OMat, first guess at the structure, which DFT may not use (40 atoms): 19 s on 4 vCPUs (AMD EPYC).", "The learned potential PET-OMat, screening and relaxations of candidate slabs, 5 runs: from 8 s (at most 96 atoms) to 11 min (at most 200 atoms, 10 faces) on 16 vCPUs (Intel Xeon), summing to 20 min.", "Our DFT code, r²SCAN single point, 21 runs (spin-polarised): from 71 s (40 atoms, 54 k-points) to 32 min (200 atoms, 9 k-points, cell with vacuum) on 16 vCPUs (Intel Xeon), summing to 4.1 h.", "Our DFT code, r²SCAN relaxation in a fixed cell, 10 runs (spin-polarised, cell with vacuum): from 7.5 min (120 atoms, 9 k-points, 8 steps) to 30 min (160 atoms, 4 k-points, 15 steps) on 16 vCPUs, summing to 2.8 h.", "Our DFT code, r²SCAN relaxation in a fixed cell, 2 runs (240 atoms, 4 k-points, spin-polarised, cell with vacuum, 8 steps): 15 to 21 min each on 32 vCPUs (Intel Xeon).", "Our DFT code, r²SCAN single point with band energies, 6 runs (spin-polarised): from 35 s (40 atoms, 12 k-points, bands at 1 k-point) to 65 min (200 atoms, 9 k-points, bands at 14 k-points, cell with vacuum) on 16 vCPUs (Intel Xeon), summing to 2.3 h.", "Our DFT code, r²SCAN single point with band energies, 2 runs (240 atoms, 6 k-points, bands at 14 k-points, spin-polarised, cell with vacuum): 28 to 39 min each on 32 vCPUs (Intel Xeon).", "Our DFT code, HSE06 single point with band energies (40 atoms, 12 k-points, bands at 1 k-point, spin-polarised): 12 min on 32 vCPUs (Intel Xeon).", "Our DFT code, HSE06 single point, with its SCF unconverged, 2 runs (120 atoms, 4 k-points, spin-polarised, cell with vacuum): 63 to 70 min each on 32 vCPUs (Intel Xeon).", "Our DFT code, HSE06 single point, out of memory, 2 runs (120 atoms, 4 k-points, spin-polarised, cell with vacuum): 2.0 to 3.0 min each on 16 vCPUs (Intel Xeon).", "Our DFT code, HSE06 single point, unfinished, 2 runs (80 atoms, 4 k-points, spin-polarised, cell with vacuum): 5.0 h each on 32 vCPUs (Intel Xeon).", "Together these used 607 vCPU-hours.", "These runs were for 7 cuts of its faces together."]}}